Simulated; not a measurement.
{"formula": "La3BO3N2", "space_group": "Pnma", "property": "point defect", "of": {"defect": "C on N's site", "site": ["N", "4c", 0.2384, 0.25, 0.3002]}, "method": {"name": "r²SCAN supercell at one k-point, searched from several starting structures in PBEsol, relaxed in VASP, given its energies by single points in our DFT code, corrected for its size, and set against HSE06's band edges", "program": "VASP 6.6.1 for the supercells' structures, with our DFT code for their energies, our DFT code for the band edges and the permittivity, and pydefect 0.10.1 for the correction", "known_error": "Twenty-four acceptors' levels were 0.26 eV from measured ones on average, and mostly too deep; formation energies were 0.5 eV off for Schottky and Frenkel pairs, nearly all in halides, and a like calculation of neutral oxygen vacancies was 0.8 eV off. All those tests but the oxygen vacancies' had VASP's energies for the supercells, and not our DFT code's. The cells weren't relaxed again in our DFT code, which would usually change the energies only slightly. A capture's relaxation and emission peak are more sensitive to that."}, "notes": ["The remaining notes are on the crystal's structure and ground state.", "The gap in r²SCAN is typically 20 to 30% too narrow, by our tests."], "caution": "Some of these results are doubtful; see the notes after them.", "structure": {"cell": {"a": 12.721, "b": 3.706, "c": 11.029}, "sites": [["La", "4c", 0.1146, 0.25, 0.1101], ["La", "4c", 0.1275, 0.25, 0.7253], ["La", "4c", 0.3844, 0.25, 0.9172], ["B", "4c", 0.2902, 0.25, 0.4181], ["O", "4c", 0.4032, 0.25, 0.4211], ["O", "4c", 0.4464, 0.25, 0.7102], ["O", "4c", 0.4668, 0.25, 0.1102], ["N", "4c", 0.2329, 0.25, 0.5319], ["N", "4c", 0.2384, 0.25, 0.3002]], "relaxed_in": "r²SCAN", "starting_structure": "a calculated one from the Materials Project"}, "values": {"host_band_gap_eV": 2.15, "stable_charges": [2, 1, 0, -1], "transition_levels": [{"charges": "+2/+1", "above_valence_band_eV": 0.72, "below_conduction_band_eV": 1.43}, {"charges": "+1/0", "above_valence_band_eV": null, "below_conduction_band_eV": null}, {"charges": "0/-1", "above_valence_band_eV": 1.55, "below_conduction_band_eV": 0.6}], "formation_energy_with_fermi_level_at_valence_band_top_eV": {"+3": null, "+2": -0.08, "+1": null, "0": 1.59, "-1": 3.13}, "formation_energy_with_fermi_level_in_mid_gap_eV": 1.59, "growth_for_these_energies": {"favours_the_defect": "most", "chemical_potentials_from_elements_at_0_K_eV": {"C": 0.0, "N": -2.13}, "in_equilibrium_with": ["the phases into which the crystal would decompose, in its place", "elemental C", "solid BN from the Materials Project", "solid La₆BO₆N₃ from the Materials Project", "solid La₂O₃ from the Materials Project", "solid LaB₂C₂ from the Materials Project"]}, "unpaired_electrons": {"+2": 1, "+1": null, "0": 1, "-1": 0}, "capture_of_a_carrier": {"charge_before": -1, "captures": "hole", "zero_phonon_line_eV": 1.55, "relaxation_energy_eV": 0.65, "mean_phonon_energy_meV": 60, "huang_rhys_factor": 10.9, "classical_barrier_to_nonradiative_capture_eV": 0.3, "emission_peak_if_radiative_eV": 0.89, "emission_width_at_300_K_eV": 0.52}}, "ground_state": {"method": "r²SCAN", "program": "our DFT code", "energy_above_hull_meV_per_atom": 7, "magnetic_order": "none"}, "notes_on_the_results": {"notes": ["Charges from +3 to −1 were calculated, in a supercell of 108 atoms whose images lie 11.0 Å apart. There, at one mean-value k-point, away from Γ, VASP relaxed 16 defect structures with PBEsol, and then, with r²SCAN, the best at each charge that the defect held. A relaxation stops, often at its first step in the second functional, once it is predicted to gain under 4 meV more in the first or 8 meV in the second, and that gain is counted. One that runs out of steps may have up to 50 meV left. The size correction (after Kumagai and Oba) uses a static permittivity of 23 to 28 by axis. Of two sites it is on the one that is lowest at a charge of −1, by 0.01 eV in PBEsol. Its other charges were started only there, and on another site its levels may differ.", "Aligned by the mean electrostatic potential, HSE06's valence-band top lies 0.52 eV below r²SCAN's, and its conduction-band bottom 0.13 eV above r²SCAN's, whose gap is 1.50 eV with the supercell's settings. Unless it is said below, a deep level stays put while those edges move, so its depth changes by that edge's shift.", "The formation energies and levels are from single points in our DFT code with r²SCAN, at the same k-point, on the structures that VASP relaxed: the perfect cell's and the defect's at charges of +3, +2, +1, 0 and −1. The elements' energies are our DFT code's too, as the chemical potentials are. The structures, the spins, the orbitals that decide which states count and the relaxation that follows a capture are VASP's. So are r²SCAN's own gap and band edges above, and the energy by which the perfect crystal traps a carrier, which therefore compares only roughly with the energies here.", "At a charge of −1, it has 1 B at 1.53 Å, where N had 1 B at 1.46 Å. At a charge of 0, with one unpaired electron and 56% of the atoms' spin on one C, it has 1 B at 1.53 Å, where N had 1 B at 1.46 Å. At a charge of +1, it has 1 B at 1.48 Å, where N had 1 B at 1.46 Å, and lies 0.3 Å off the site. At a charge of +2, with one unpaired electron and 72% of the atoms' spin on one C and one N, it has 1 B at 1.49 Å and 1 N at 1.59 Å, where N had 1 B at 1.46 Å, and lies 0.4 Å off the site.", "These energies put the crystal 7 meV per atom above its competing phases of other formulas, which is within the functional's error, so it is taken as level with them, which narrows the chemical potentials' range or fixes them.", "At a charge of −1 the defect can capture a hole from the valence-band top, which frees 1.55 eV. The atoms then move, by 2.1 amu^½ Å in mass-weighted distance, and give 0.65 eV to phonons, so the emission peaks at 0.89 eV. Of that relaxation, 0.25 eV is the correction for the cell's size, mostly for the ions' polarisation beyond it. The motion and its forces are only those within the cell. By the forces that set off that motion, the phonons' mean energy is 60 meV, and so the Huang–Rhys factor is 11. That makes the band 0.47 eV wide at half its height in the cold, and 0.52 eV at 300 K. The two states' parabolas cross 0.30 eV up, which is the classical barrier to capture without light. Any error in HSE06's gap passes into these energies. Stiff modes rule the phonons' mean energy, so the Huang–Rhys factor is a lower bound. The hole is taken from its band's edge, though by this method it first traps itself in this crystal, by 0.38 eV, which would lower the zero-phonon line by as much. In our tests in GaN, this method's emission peaks were 0.15 to 0.9 eV too low.", "Much of the conduction-band bottom lies on La, whose 4f levels r²SCAN misplaces, so the defect's levels are less sure than usual. Not every starting structure settled in the search for a distortion that traps a hole at a charge of −1, so a lower state at a charge of 0 may have been missed.", "N₂ and O₂ are taken as no richer than at 1000 K and 1 bar, and all else is at 0 K. With the Fermi level near enough to the valence-band top its energy is below zero, so it would form until it had pushed the Fermi level back.", "The charge +1 came out stable by no more than this method's error, so it may not be stable at all. Only the nearest neighbours are listed, so longer bonds may be left out.", "With two or more holes, this defect may have a lower structure than the search found, since the atoms around it can then bond or move in more ways than were tried. So the values that this is likeliest to change aren't given, and the others are for the structures that were found."]}, "run_times": {"this_property": ["Our DFT code, r²SCAN single point (36 atoms, 20 k-points): 28 s on 4 vCPUs (AMD EPYC).", "Our DFT code, HSE06 single point (36 atoms, 32 k-points): 4.6 min on 32 vCPUs (AMD EPYC).", "Our DFT code, r²SCAN single point with band energies (36 atoms, 48 k-points, bands at 4 k-points): 15 s on 16 vCPUs (AMD EPYC).", "Our DFT code, r²SCAN DFPT Γ-point phonons, permittivity and Born charges with their ground state (36 atoms, 60 k-points, further k-points of its own for the field's response): 5.7 min on 16 vCPUs (AMD EPYC).", "pydefect, finite-size charge corrections, 25 runs: 1 to 8 s each on 4 vCPUs, summing to 71 s.", "Our DFT code, r²SCAN single point, 6 runs (108 atoms, 1 k-point): from 58 s (charged cell) to 6.0 min (spin-polarised) on 4 vCPUs (Intel Xeon), summing to 18 min.", "Its runs, timed or not, include those on the perfect crystal, and any on an element, but not those behind its hull of competing phases."]}}